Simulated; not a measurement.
{"material": "TaN on GaN(0001)", "family": "contacts to nitride semiconductors", "design": {"semiconductor": "GaN", "face": "(0001)", "contact": "TaN"}, "name": "TaN on GaN(0001)", "semiconductor": "GaN", "semiconductor_face": "(0001)", "contact": "TaN", "contact_structure": "rock salt", "contact_space_group": "Fm-3m", "spin": "none, so any magnetic order is left out", "terminating_element": null, "segregated_element": null, "method": "Periodic cells of alternating semiconductor and contact, each with two interfaces and its own orientation of the contact, which takes the strain. The learned potential PET-MAD chose each cell's endings and arrangement. Our DFT code then relaxed all but the semiconductor's middle in r²SCAN (PAW, 480 eV). A barrier joins r²SCAN's Fermi level to the bulk's HSE06 band edges through the electrostatic potential in that middle, with spin–orbit coupling in the valence edge. It is the named face's, and the interface energy is the mean of that face's and the opposite one's. The interface energy is against the bulk semiconductor and a bulk supercell of the strained contact that is free to distort, at the chemical potentials given, which are in the middle of any range that is left free, and against the pure element for any added atoms. That supercell has the area in which the cell was searched, and is at least 8 Å thick. The interface energy with no reservoir has each cell at the potentials that favour it least, of those that the two crystals allow. A relaxation has settled once its forces are under 0.12 eV/Å and the next step promises under 0.03 eV, or once they are under 0.35 eV/Å and two steps have gained under 0.03 eV.", "check_against_measurements": {"summary": "This method failed its comparison with measurements on such contacts. Against published electron barriers of 13 contacts on GaN and AlN, it was 1.16 eV off (root mean square), though studies of n-type and p-type layers differ by more than that among themselves. Within one study, the difference between two contacts was 1.00 eV off, which is worse than the 0.42 eV of predicting none. AlGaN₂, BN, most compounds and interface energies are unchecked. That comparison came before the search was made to favour stoichiometric faces, and a rerun of most of its cases was still worse than predicting none. The calculated gaps of GaN and AlN are 3.15 and 5.61 eV, against a measured 3.43 (Liu et al., MRS Proceedings) and 6.02 (Physical Review B 82, 075208, 2010). So these values are this method's, and aren't known to be a real contact's.", "properties": {}}, "notes": ["on this polar face the barrier is rough, as the potential's slope in the semiconductor's middle is followed in a straight line to the face", "every interface is clean and at 0 K; the search lets the outer 3 to 4 Å of each crystal mix, which for a reactive metal can take up most or all of the contact, as that may be only 11 Å thick", "the search is short and can miss the lowest arrangement, and the barriers have no image lowering or band bending", "the k-mesh is shifted to leave out the zone's centre, so states at a band's very edge aren't sampled; a negative barrier means that the Fermi level lies in the band, and its size is rough", "VASP supplied the band edges' small steps from the k-mesh to the true extrema, and the spin–orbit shift", "the search could add or remove outer atoms, so the element that meets the contact needn't be the one that usually ends this face"], "caution": "Some of these results are doubtful; see the notes after them.", "electron_barrier_eV": 0.62, "hole_barrier_eV": 2.54, "hse06_band_gap_eV": 3.15, "interface_energy_J_per_m2": -0.19, "interface_energy_with_no_reservoir_J_per_m2": 0.34, "values_are": "means over the cells", "cells_without_a_result": 0, "barrier_standard_error_eV": 0.19, "barrier_standard_error_is": "from the 0.27 eV by which such a contact's cells usually scatter", "chemical_potentials_against_the_elements_eV": {"Ga": -0.65, "N": -0.65, "Ta": -1.27}, "cells": [{"contact_face": "(111)", "contact_strains_percent": [2.6, 2.6], "area_angstrom2": 61.6, "formula": "Ga63N112Ta41", "electron_barrier_eV": 0.74, "hole_barrier_eV": 2.41, "interface_energy_J_per_m2": -0.06, "rough_electron_barrier_at_the_opposite_face_eV": 0.9, "k_mesh": [4, 4, 1], "largest_force_eV_per_angstrom": 0.227, "relaxation_settled": false, "thickest_mixed_layer_angstrom": 0.0, "contact_atoms": 83, "contact_atoms_over_3.6_angstrom_from_the_semiconductors": 60, "structure_from_the_learned_potential": {"lattice_angstrom": [[-1.594, 8.284, 0.0], [-6.377, -5.523, 0.0], [-1.199, 1.278, 40.651]], "species": ["N", "N", "N", "N", "N", "N", "N", "Ta", "Ta", "Ta", "Ta", "Ta", "N", "N", "N", "N", "N", "N", "N", "Ta", "Ta", "Ta", "N", "N", "N", "N", "N", "N", "N", "Ga", "Ga", "Ga", "Ga", "Ga", "Ga", "Ga", "N", "N", "N", "N", "N", "N", "N", "Ga", "Ga", "Ga", "Ga", "Ga", "Ga", "Ga", "N", "N", "N", "N", "N", "N", "N", "Ga", "Ga", "Ga", "Ga", "Ga", "Ga", "Ga", "N", "N", "N", "N", "N", "N", "N", "Ga", "Ga", "Ga", "Ga", "Ga", "Ga", "Ga", "N", "N", "N", "N", "N", "N", "N", "Ga", "Ga", "Ga", "Ga", "Ga", "Ga", "Ga", "N", "N", "N", "N", "N", "N", "N", "Ga", "Ga", "Ga", "Ga", "Ga", "Ga", "Ga", "N", "N", "N", "N", "N", "N", "N", "Ga", "Ga", "Ga", "Ga", "Ga", "Ga", "Ga", "N", "N", "N", "N", "N", "N", "N", "Ga", "Ga", "Ga", "Ga", "Ga", "Ga", "Ga", "N", "N", "N", "N", "N", "N", "N", "Ga", "Ga", "Ga", "Ga", "Ga", "Ga", "Ga", "N", "N", "N", "N", "N", "N", "N", "Ta", "Ta", "Ta", "Ta", "Ta", "N", "N", "N", "N", "N", "N", "N", "Ta", "Ta", "Ta", "Ta", "Ta", "Ta", "Ta", "N", "N", "N", "N", "N", "N", "N", "Ta", "Ta", "Ta", "Ta", "Ta", "Ta", "Ta", "N", "N", "N", "N", "N", "N", "N", "Ta", "Ta", "Ta", "Ta", "Ta", "Ta", "Ta", "N", "N", "N", "N", "N", "N", "N", "Ta", "Ta", "Ta", "Ta", "Ta", "Ta", "Ta"], "cartesian_positions_angstrom": [[-3.899, -1.85, -15.86], [-6.461, 0.16, -15.811], [-0.899, -0.524, -15.785], [-3.016, 4.458, -15.716], [-0.468, 2.442, -15.762], [-3.318, 1.316, -15.764], [-5.994, 3.424, -15.803], [-7.106, 1.821, -14.629], [-5.066, -2.952, -14.542], [-4.108, 2.973, -14.573], [-1.231, 4.231, -14.587], [-1.72, 0.959, -14.196], [-2.305, 2.725, -13.594], [-1.902, 5.938, -13.544], [-6.104, -4.632, -13.493], [-5.627, -1.39, -13.464], [-4.937, 4.658, -13.338], [-5.44, 1.776, -13.268], [-2.75, -0.399, -13.233], [-3.626, 6.059, -12.776], [-4.842, 0.076, -12.454], [-6.316, 3.641, -11.979], [-3.221, 5.634, -10.826], [-6.184, -0.037, -10.817], [-4.773, -2.958, -10.763], [-7.824, 2.772, -10.721], [-3.383, -0.002, -10.718], [-4.882, 2.832, -10.685], [-1.628, 2.751, -10.629], [-1.533, 4.578, -10.249], [-1.596, -0.766, -10.147], [-3.221, 1.891, -10.126], [-6.498, -3.656, -9.988], [-4.686, 4.634, -9.935], [-6.354, 1.72, -9.929], [-4.769, -1.095, -9.923], [-1.584, 4.647, -8.216], [-1.598, -0.882, -8.193], [-3.218, 1.84, -8.136], [-6.368, -3.684, -8.066], [-4.752, 4.616, -8.053], [-6.369, 1.812, -8.041], [-4.789, -0.98, -8.043], [-1.621, 2.793, -7.517], [-3.141, 5.563, -7.483], [-3.186, 0.016, -7.473], [-0.012, 0.0, -7.45], [-4.764, 2.749, -7.428], [-6.395, -0.037, -7.428], [-4.782, -2.801, -7.388], [-4.779, -2.772, -5.473], [-6.376, -0.009, -5.499], [-3.185, -0.0, -5.527], [-4.783, 2.761, -5.499], [-0.006, -0.004, -5.514], [-1.601, 2.771, -5.546], [-3.176, 5.532, -5.536], [-6.393, -3.68, -4.865], [-1.596, 4.597, -4.862], [-4.775, -0.92, -4.859], [-6.38, 1.84, -4.862], [-1.596, -0.92, -4.861], [-3.181, 1.842, -4.868], [-4.766, 4.602, -4.86], [-6.377, -3.682, -2.917], [-1.594, 4.602, -2.917], [-4.783, -0.92, -2.917], [-6.377, 1.841, -2.917], [-1.594, -0.92, -2.917], [-3.188, 1.841, -2.917], [-4.783, 4.602, -2.917], [-4.783, -2.761, -2.277], [-6.377, 0.0, -2.277], [-3.188, 0.0, -2.277], [-4.783, 2.761, -2.277], [0.0, 0.0, -2.277], [-1.594, 2.761, -2.277], [-3.188, 5.522, -2.277], [-4.783, -2.761, -0.32], [-6.377, 0.0, -0.32], [-3.188, 0.0, -0.32], [-4.783, 2.761, -0.32], [0.0, 0.0, -0.32], [-1.594, 2.761, -0.32], [-3.188, 5.522, -0.32], [-6.377, -3.682, 0.32], [-1.594, 4.602, 0.32], [-4.783, -0.92, 0.32], [-6.377, 1.841, 0.32], [-1.594, -0.92, 0.32], [-3.188, 1.841, 0.32], [-4.783, 4.602, 0.32], [-6.377, -3.682, 2.277], [-1.594, 4.602, 2.277], [-4.783, -0.92, 2.277], [-6.377, 1.841, 2.277], [-1.594, -0.92, 2.277], [-3.188, 1.841, 2.277], [-4.783, 4.602, 2.277], [-4.783, -2.761, 2.917], [-6.377, 0.0, 2.917], [-3.188, 0.0, 2.917], [-4.783, 2.761, 2.917], [0.0, 0.0, 2.917], [-1.594, 2.761, 2.917], [-3.188, 5.522, 2.917], [-4.785, -2.763, 4.878], [-6.376, -0.002, 4.876], [-3.191, -0.003, 4.875], [-4.784, 2.76, 4.878], [-0.003, 0.002, 4.876], [-1.595, 2.763, 4.877], [-3.187, 5.522, 4.874], [-6.381, -3.681, 5.507], [-1.593, 4.604, 5.505], [-4.783, -0.923, 5.505], [-6.382, 1.839, 5.499], [-1.596, -0.922, 5.499], [-3.186, 1.838, 5.5], [-4.781, 4.605, 5.5], [-6.389, 1.839, 7.462], [-3.186, 1.833, 7.463], [-1.598, -0.924, 7.46], [-1.588, 4.613, 7.473], [-4.777, 4.608, 7.463], [-4.781, -0.931, 7.472], [-6.392, -3.68, 7.477], [-4.787, 2.759, 8.051], [-4.787, -2.776, 8.086], [-0.014, -0.004, 8.08], [-3.186, -0.009, 8.084], [-6.362, 0.003, 8.094], [-3.183, 5.529, 8.09], [-1.611, 2.778, 8.093], [-4.792, 2.756, 9.99], [-3.178, -0.018, 10.058], [-4.794, -2.81, 10.066], [-0.031, -0.008, 10.057], [-6.328, 0.01, 10.072], [-1.638, 2.806, 10.072], [-3.178, 5.538, 10.068], [-6.432, -3.695, 10.633], [-4.74, -0.958, 10.67], [-4.76, 4.564, 10.641], [-3.234, 1.834, 10.646], [-1.6, -0.923, 10.712], [-6.374, 1.872, 10.652], [-1.578, 4.664, 10.704], [-4.485, 4.41, 12.571], [-4.578, -1.479, 12.626], [-0.54, 1.967, 12.587], [-3.48, 1.653, 12.567], [-6.41, 2.18, 12.566], [-1.179, 5.034, 12.64], [-1.655, -0.929, 12.748], [-6.357, -1.836, 13.309], [-3.004, -2.184, 13.564], [-4.834, 2.727, 13.52], [-1.901, 1.032, 13.566], [-7.695, 1.186, 13.769], [-5.933, 1.228, 15.09], [-0.417, 0.224, 15.016], [-2.657, 5.551, 15.065], [-5.389, 4.321, 15.137], [-2.94, 2.251, 15.135], [-6.351, -1.98, 15.254], [-3.361, -0.836, 15.194], [-4.087, 0.794, 16.238], [-3.542, 4.068, 16.288], [-4.514, -2.28, 16.343], [-7.197, -0.221, 16.234], [-1.068, 1.939, 16.242], [-6.677, 2.956, 16.244], [-3.126, 7.207, 16.394], [-5.614, -3.651, 17.602], [-4.332, 5.753, 17.53], [-5.346, -0.499, 17.458], [-7.574, 1.419, 17.575], [-2.332, 0.698, 17.537], [-4.809, 2.524, 17.379], [-1.645, 3.682, 17.523], [-3.479, -0.8, 18.661], [-0.437, 0.374, 18.572], [-3.022, 2.451, 18.681], [-5.301, 4.196, 18.697], [-6.195, -1.944, 18.802], [-2.481, 5.457, 18.583], [-5.766, 1.178, 18.835], [-4.357, -2.349, 20.029], [-3.105, 7.216, 19.977], [-3.797, 0.884, 20.006], [-6.653, 3.005, 19.931], [-1.123, 2.087, 19.89], [-3.49, 4.143, 20.069], [-7.13, -0.321, 19.906], [-2.055, 0.699, 21.338], [-5.712, -3.62, 21.274], [-1.648, 3.736, 21.333], [-4.21, 5.783, 21.364], [-5.192, -0.467, 21.062], [-7.454, 1.411, 21.147], [-4.746, 2.557, 21.064], [-3.403, -0.722, 22.354], [-0.217, 0.257, 22.473], [-2.989, 2.331, 22.419], [-5.369, 4.196, 22.388], [-6.112, -1.838, 22.48], [-2.314, 5.624, 22.35], [-5.74, 1.18, 22.502], [-0.99, 2.119, 23.547], [-4.284, -2.289, 23.674], [-6.994, -0.248, 23.699], [-3.181, 7.195, 23.68], [-3.922, 0.813, 23.827], [-6.439, 2.895, 23.813], [-3.424, 4.116, 23.624]]}, "structure_relaxed_in_r2scan": {"lattice_angstrom": [[-1.594, 8.284, 0.0], [-6.377, -5.523, 0.0], [-1.125, 1.383, 40.624]], "species": ["N", "N", "N", "N", "N", "N", "N", "Ta", "Ta", "Ta", "Ta", "Ta", "N", "N", "N", "N", "N", "N", "N", "Ta", "Ta", "Ta", "N", "N", "N", "N", "N", "N", "N", "Ga", "Ga", "Ga", "Ga", "Ga", "Ga", "Ga", "N", "N", "N", "N", "N", "N", "N", "Ga", "Ga", "Ga", "Ga", "Ga", "Ga", "Ga", "N", "N", "N", "N", "N", "N", "N", "Ga", "Ga", "Ga", "Ga", "Ga", "Ga", "Ga", "N", "N", "N", "N", "N", "N", "N", "Ga", "Ga", "Ga", "Ga", "Ga", "Ga", "Ga", "N", "N", "N", "N", "N", "N", "N", "Ga", "Ga", "Ga", "Ga", "Ga", "Ga", "Ga", "N", "N", "N", "N", "N", "N", "N", "Ga", "Ga", "Ga", "Ga", "Ga", "Ga", "Ga", "N", "N", "N", "N", "N", "N", "N", "Ga", "Ga", "Ga", "Ga", "Ga", "Ga", "Ga", "N", "N", "N", "N", "N", "N", "N", "Ga", "Ga", "Ga", "Ga", "Ga", "Ga", "Ga", "N", "N", "N", "N", "N", "N", "N", "Ga", "Ga", "Ga", "Ga", "Ga", "Ga", "Ga", "N", "N", "N", "N", "N", "N", "N", "Ta", "Ta", "Ta", "Ta", "Ta", "N", "N", "N", "N", "N", "N", "N", "Ta", "Ta", "Ta", "Ta", "Ta", "Ta", "Ta", "N", "N", "N", "N", "N", "N", "N", "Ta", "Ta", "Ta", "Ta", "Ta", "Ta", "Ta", "N", "N", "N", "N", "N", "N", "N", "Ta", "Ta", "Ta", "Ta", "Ta", "Ta", "Ta", "N", "N", "N", "N", "N", "N", "N", "Ta", "Ta", "Ta", "Ta", "Ta", "Ta", "Ta"], "cartesian_positions_angstrom": [[-3.946, -1.814, -15.754], [-6.564, 0.182, -15.753], [-1.007, -0.471, -15.759], [-3.069, 4.512, -15.734], [-0.506, 2.518, -15.79], [-3.376, 1.334, -15.683], [-6.08, 3.471, -15.755], [-7.161, 1.862, -14.673], [-5.21, -2.872, -14.51], [-4.203, 3.013, -14.648], [-1.296, 4.238, -14.47], [-1.814, 0.975, -14.182], [-2.323, 2.778, -13.574], [-2.02, 6.001, -13.525], [-6.182, -4.58, -13.47], [-5.74, -1.317, -13.362], [-5.004, 4.666, -13.309], [-5.548, 1.831, -13.238], [-2.845, -0.343, -13.199], [-3.713, 6.088, -12.754], [-4.881, 0.118, -12.436], [-6.298, 3.578, -12.102], [-3.231, 5.625, -10.819], [-6.202, -0.03, -10.78], [-4.764, -2.96, -10.749], [-7.828, 2.764, -10.712], [-3.381, -0.012, -10.678], [-4.876, 2.815, -10.663], [-1.624, 2.744, -10.582], [-1.556, 4.585, -10.266], [-1.591, -0.768, -10.155], [-3.229, 1.88, -10.126], [-6.457, -3.666, -10.016], [-4.719, 4.616, -9.954], [-6.356, 1.744, -9.924], [-4.779, -1.116, -9.933], [-1.592, 4.65, -8.199], [-1.597, -0.891, -8.18], [-3.216, 1.84, -8.114], [-6.368, -3.691, -8.057], [-4.755, 4.611, -8.043], [-6.373, 1.809, -8.02], [-4.794, -0.984, -8.03], [-1.614, 2.79, -7.538], [-3.15, 5.558, -7.487], [-3.191, 0.009, -7.49], [-0.013, -0.003, -7.458], [-4.767, 2.748, -7.436], [-6.396, -0.04, -7.435], [-4.784, -2.807, -7.395], [-4.779, -2.774, -5.466], [-6.375, -0.012, -5.491], [-3.188, -0.005, -5.528], [-4.783, 2.759, -5.492], [-0.007, -0.004, -5.505], [-1.601, 2.769, -5.543], [-3.183, 5.532, -5.523], [-6.394, -3.682, -4.874], [-1.599, 4.596, -4.872], [-4.775, -0.922, -4.866], [-6.381, 1.837, -4.87], [-1.598, -0.919, -4.87], [-3.181, 1.838, -4.88], [-4.77, 4.599, -4.865], [-6.377, -3.682, -2.917], [-1.594, 4.602, -2.917], [-4.783, -0.92, -2.917], [-6.377, 1.841, -2.917], [-1.594, -0.92, -2.917], [-3.188, 1.841, -2.917], [-4.783, 4.602, -2.917], [-4.783, -2.761, -2.277], [-6.377, 0.0, -2.277], [-3.188, 0.0, -2.277], [-4.783, 2.761, -2.277], [0.0, 0.0, -2.277], [-1.594, 2.761, -2.277], [-3.188, 5.522, -2.277], [-4.783, -2.761, -0.32], [-6.377, 0.0, -0.32], [-3.188, 0.0, -0.32], [-4.783, 2.761, -0.32], [0.0, 0.0, -0.32], [-1.594, 2.761, -0.32], [-3.188, 5.522, -0.32], [-6.377, -3.682, 0.32], [-1.594, 4.602, 0.32], [-4.783, -0.92, 0.32], [-6.377, 1.841, 0.32], [-1.594, -0.92, 0.32], [-3.188, 1.841, 0.32], [-4.783, 4.602, 0.32], [-6.377, -3.682, 2.277], [-1.594, 4.602, 2.277], [-4.783, -0.92, 2.277], [-6.377, 1.841, 2.277], [-1.594, -0.92, 2.277], [-3.188, 1.841, 2.277], [-4.783, 4.602, 2.277], [-4.783, -2.761, 2.917], [-6.377, 0.0, 2.917], [-3.188, 0.0, 2.917], [-4.783, 2.761, 2.917], [0.0, 0.0, 2.917], [-1.594, 2.761, 2.917], [-3.188, 5.522, 2.917], [-4.788, -2.764, 4.869], [-6.376, -0.003, 4.872], [-3.193, -0.007, 4.868], [-4.784, 2.759, 4.874], [-0.002, 0.004, 4.87], [-1.597, 2.762, 4.872], [-3.186, 5.521, 4.871], [-6.382, -3.68, 5.513], [-1.593, 4.602, 5.512], [-4.783, -0.928, 5.51], [-6.384, 1.839, 5.505], [-1.595, -0.92, 5.501], [-3.188, 1.832, 5.504], [-4.786, 4.605, 5.502], [-6.393, 1.846, 7.458], [-3.19, 1.821, 7.455], [-1.597, -0.918, 7.449], [-1.593, 4.604, 7.47], [-4.784, 4.609, 7.452], [-4.773, -0.942, 7.464], [-6.39, -3.681, 7.47], [-4.782, 2.761, 8.058], [-4.794, -2.782, 8.119], [-0.021, 0.004, 8.107], [-3.187, -0.02, 8.111], [-6.353, -0.002, 8.085], [-3.19, 5.535, 8.09], [-1.612, 2.762, 8.104], [-4.778, 2.758, 9.983], [-3.186, -0.038, 10.073], [-4.813, -2.82, 10.087], [-0.037, 0.008, 10.071], [-6.306, 0.004, 10.029], [-1.641, 2.785, 10.061], [-3.185, 5.544, 10.04], [-6.45, -3.69, 10.74], [-4.748, -0.973, 10.733], [-4.759, 4.57, 10.659], [-3.232, 1.816, 10.676], [-1.597, -0.93, 10.758], [-6.371, 1.867, 10.624], [-1.579, 4.65, 10.635], [-4.499, 4.461, 12.566], [-4.602, -1.45, 12.688], [-0.586, 2.029, 12.665], [-3.473, 1.641, 12.577], [-6.378, 2.176, 12.509], [-1.235, 5.014, 12.488], [-1.596, -0.941, 12.75], [-6.368, -1.735, 13.401], [-2.971, -2.202, 13.625], [-4.819, 2.685, 13.482], [-1.883, 1.043, 13.71], [-7.653, 1.05, 13.619], [-5.758, 1.462, 15.067], [-0.366, 0.381, 15.079], [-2.662, 5.724, 15.05], [-5.28, 4.427, 15.168], [-2.865, 2.43, 15.12], [-6.189, -1.919, 15.355], [-3.237, -0.605, 15.132], [-4.038, 0.904, 16.248], [-3.378, 4.146, 16.16], [-4.35, -2.062, 16.41], [-7.062, -0.142, 16.012], [-0.964, 2.099, 16.333], [-6.651, 3.138, 16.202], [-3.085, 7.328, 16.44], [-5.444, -3.53, 17.621], [-4.169, 5.7, 17.531], [-5.268, -0.285, 17.458], [-7.399, 1.55, 17.421], [-2.29, 0.858, 17.56], [-4.684, 2.682, 17.45], [-1.676, 3.947, 17.538], [-3.316, -0.756, 18.622], [-0.353, 0.508, 18.587], [-2.958, 2.6, 18.845], [-5.156, 4.28, 18.816], [-6.101, -1.751, 18.732], [-2.346, 5.838, 18.635], [-5.801, 1.318, 18.855], [-4.357, -2.163, 20.036], [-3.082, 7.376, 20.013], [-3.807, 0.954, 19.955], [-6.571, 3.162, 19.984], [-0.993, 2.196, 19.953], [-3.397, 4.432, 20.052], [-7.086, -0.278, 19.932], [-2.058, 0.777, 21.38], [-5.623, -3.471, 21.362], [-1.752, 3.86, 21.308], [-4.238, 5.99, 21.408], [-5.188, -0.292, 21.04], [-7.447, 1.526, 21.058], [-4.592, 2.764, 21.049], [-3.474, -0.538, 22.408], [-0.162, 0.362, 22.435], [-2.959, 2.418, 22.451], [-5.297, 4.3, 22.455], [-6.218, -1.619, 22.456], [-2.248, 5.754, 22.384], [-5.716, 1.363, 22.42], [-0.961, 2.229, 23.499], [-4.339, -2.129, 23.634], [-6.904, 0.011, 23.763], [-3.182, 7.38, 23.634], [-3.988, 0.951, 23.884], [-6.406, 2.998, 23.829], [-3.358, 4.244, 23.648]]}}, {"contact_face": "(111)", "contact_strains_percent": [2.6, 2.6], "area_angstrom2": 26.4, "formula": "Ga24N42Ta16", "electron_barrier_eV": 0.49, "hole_barrier_eV": 2.66, "interface_energy_J_per_m2": -0.33, "rough_electron_barrier_at_the_opposite_face_eV": 1.24, "k_mesh": [6, 6, 1], "largest_force_eV_per_angstrom": 0.192, "relaxation_settled": true, "thickest_mixed_layer_angstrom": 0.0, "contact_atoms": 31, "contact_atoms_over_3.6_angstrom_from_the_semiconductors": 18, "structure_from_the_learned_potential": {"lattice_angstrom": [[0.0, 5.523, 0.0], [-4.783, -2.761, 0.0], [1.521, 2.605, 35.334]], "species": ["Ta", "Ta", "Ta", "N", "N", "N", "Ta", "N", "N", "N", "Ga", "Ga", "Ga", "N", "N", "N", "Ga", "Ga", "Ga", "N", "N", "N", "Ga", "Ga", "Ga", "N", "N", "N", "Ga", "Ga", "Ga", "N", "N", "N", "Ga", "Ga", "Ga", "N", "N", "N", "Ga", "Ga", "Ga", "N", "N", "N", "Ga", "Ga", "Ga", "N", "N", "N", "Ga", "Ga", "Ga", "N", "N", "N", "Ta", "Ta", "Ta", "N", "N", "N", "Ta", "Ta", "Ta", "N", "N", "N", "Ta", "Ta", "Ta", "N", "N", "N", "Ta", "Ta", "Ta", "N", "N", "N"], "cartesian_positions_angstrom": [[-0.053, 0.188, -14.346], [-3.026, -0.084, -14.378], [-1.761, 2.637, -14.256], [-4.763, -0.813, -13.279], [-1.51, 4.541, -13.278], [-3.296, 1.792, -13.279], [-0.02, 3.677, -12.077], [-1.478, 2.825, -10.716], [-4.778, 2.634, -10.71], [-3.295, 0.064, -10.709], [-3.08, 1.899, -10.04], [-4.774, -1.046, -10.037], [-1.699, -0.853, -10.037], [-3.164, 1.854, -8.095], [-4.781, -0.944, -8.095], [-1.612, -0.91, -8.096], [-4.78, 2.748, -7.455], [-1.581, 2.768, -7.453], [-3.197, 0.007, -7.455], [-3.19, 0.002, -5.51], [0.002, -0.004, -5.51], [-1.588, 2.762, -5.508], [0.003, 1.839, -4.865], [-1.594, -0.919, -4.865], [-3.185, 1.842, -4.865], [0.0, 1.841, -2.917], [-1.594, -0.92, -2.917], [-3.188, 1.841, -2.917], [-3.188, 0.0, -2.277], [0.0, 0.0, -2.277], [-1.594, 2.761, -2.277], [-3.188, 0.0, -0.32], [0.0, 0.0, -0.32], [-1.594, 2.761, -0.32], [0.0, 1.841, 0.32], [-1.594, -0.92, 0.32], [-3.188, 1.841, 0.32], [0.0, 1.841, 2.277], [-1.594, -0.92, 2.277], [-3.188, 1.841, 2.277], [-3.188, 0.0, 2.917], [0.0, 0.0, 2.917], [-1.594, 2.761, 2.917], [-3.19, -0.0, 4.882], [-0.0, -0.001, 4.882], [-1.596, 2.761, 4.881], [-0.001, 1.841, 5.499], [-1.595, -0.921, 5.5], [-3.189, 1.841, 5.5], [-1.599, -0.923, 7.47], [-0.003, 1.84, 7.469], [-3.192, 1.841, 7.469], [-0.004, 0.0, 8.074], [-3.194, 0.003, 8.074], [-1.596, 2.756, 8.079], [-0.01, -0.005, 10.03], [-1.593, 2.757, 10.038], [-3.189, 0.0, 10.032], [-3.203, 1.852, 11.116], [-1.608, 4.592, 11.034], [0.013, 1.834, 11.115], [-3.144, 3.695, 12.21], [-4.847, 0.925, 12.375], [-1.609, 0.881, 12.368], [-3.247, -0.107, 13.483], [-1.726, 2.76, 13.518], [0.109, 0.058, 13.467], [-0.151, 1.832, 14.828], [-1.522, 4.696, 14.648], [-3.25, 1.664, 14.842], [-3.159, 3.675, 15.858], [-0.218, 3.68, 16.045], [-1.663, 0.756, 16.155], [-1.723, 2.685, 17.224], [-3.45, -0.111, 17.222], [0.166, 5.459, 17.225], [-0.165, 1.68, 18.505], [-1.676, 4.583, 18.361], [-3.119, 1.689, 18.526], [-3.237, 3.598, 19.624], [-0.102, 3.617, 19.596], [-1.644, 0.67, 19.781]]}, "structure_relaxed_in_r2scan": {"lattice_angstrom": [[0.0, 5.523, 0.0], [-4.783, -2.761, 0.0], [1.668, 2.475, 35.403]], "species": ["Ta", "Ta", "Ta", "N", "N", "N", "Ta", "N", "N", "N", "Ga", "Ga", "Ga", "N", "N", "N", "Ga", "Ga", "Ga", "N", "N", "N", "Ga", "Ga", "Ga", "N", "N", "N", "Ga", "Ga", "Ga", "N", "N", "N", "Ga", "Ga", "Ga", "N", "N", "N", "Ga", "Ga", "Ga", "N", "N", "N", "Ga", "Ga", "Ga", "N", "N", "N", "Ga", "Ga", "Ga", "N", "N", "N", "Ta", "Ta", "Ta", "N", "N", "N", "Ta", "Ta", "Ta", "N", "N", "N", "Ta", "Ta", "Ta", "N", "N", "N", "Ta", "Ta", "Ta", "N", "N", "N"], "cartesian_positions_angstrom": [[-0.064, 0.172, -14.424], [-2.997, -0.108, -14.335], [-1.8, 2.623, -14.177], [-4.768, -0.792, -13.304], [-1.505, 4.553, -13.259], [-3.3, 1.79, -13.25], [-0.007, 3.687, -12.107], [-1.486, 2.825, -10.71], [-4.778, 2.635, -10.7], [-3.296, 0.066, -10.698], [-3.086, 1.899, -10.04], [-4.78, -1.041, -10.05], [-1.698, -0.856, -10.047], [-3.163, 1.854, -8.085], [-4.782, -0.945, -8.093], [-1.617, -0.908, -8.091], [-4.782, 2.748, -7.462], [-1.579, 2.769, -7.458], [-3.201, 0.007, -7.459], [-3.19, 0.001, -5.502], [0.001, -0.003, -5.504], [-1.591, 2.763, -5.501], [0.0, 1.84, -4.873], [-1.594, -0.92, -4.872], [-3.187, 1.841, -4.873], [0.0, 1.841, -2.917], [-1.594, -0.92, -2.917], [-3.188, 1.841, -2.917], [-3.188, 0.0, -2.277], [0.0, 0.0, -2.277], [-1.594, 2.761, -2.277], [-3.188, 0.0, -0.32], [0.0, 0.0, -0.32], [-1.594, 2.761, -0.32], [0.0, 1.841, 0.32], [-1.594, -0.92, 0.32], [-3.188, 1.841, 0.32], [0.0, 1.841, 2.277], [-1.594, -0.92, 2.277], [-3.188, 1.841, 2.277], [-3.188, 0.0, 2.917], [0.0, 0.0, 2.917], [-1.594, 2.761, 2.917], [-3.186, -0.0, 4.874], [-0.0, 0.0, 4.873], [-1.593, 2.76, 4.875], [0.002, 1.841, 5.504], [-1.592, -0.922, 5.505], [-3.189, 1.841, 5.502], [-1.588, -0.924, 7.462], [0.003, 1.843, 7.46], [-3.19, 1.838, 7.461], [0.006, 0.006, 8.093], [-3.18, 0.0, 8.093], [-1.599, 2.752, 8.093], [-0.021, 0.03, 10.045], [-1.578, 2.749, 10.035], [-3.167, -0.038, 10.038], [-3.276, 1.786, 11.226], [-1.46, 4.514, 11.041], [0.071, 1.938, 11.091], [-3.104, 3.757, 12.324], [-4.983, 0.81, 12.418], [-1.551, 0.893, 12.396], [-3.259, 0.082, 13.46], [-1.792, 2.721, 13.754], [0.104, -0.093, 13.508], [-0.026, 1.662, 14.841], [-1.648, 4.713, 14.702], [-3.261, 1.59, 14.981], [-3.09, 3.513, 16.014], [-0.248, 3.53, 15.995], [-1.615, 0.709, 16.243], [-1.559, 2.547, 17.432], [-3.397, -0.178, 17.17], [0.141, 5.333, 17.341], [0.144, 1.69, 18.664], [-1.692, 4.509, 18.41], [-3.084, 1.529, 18.579], [-3.085, 3.416, 19.747], [-0.065, 3.583, 19.723], [-1.392, 0.596, 19.795]]}}], "notes_on_the_results": {"notes": ["the relaxation of cell 1 stopped before it had settled, so those values aren't a fully relaxed interface's", "at this strain the contact's ideal crystal is unstable, and distorts in the cell as it does in the bulk; the interface energy is rough, since a thin film needn't distort just as that bulk does, and each 0.03 eV an atom between them is worth about 0.3 J/m², or 30% of a typical 1 J/m²", "a negative interface energy may mean that the two crystals gain by reacting, or may come from where a free chemical potential was put in its range. The barrier is that of the arrangements found, and another search could give a different one", "the search could add or remove atoms at the chemical potentials given, as if from a reservoir, and the interface energy includes what that gained; had the two crystals been their only source, with pure elements left over, the same cells would give 0.34 J/m², or less if those elements reacted in turn"]}, "run_times": ["structure search with the learned potential PET-MAD, 2 runs (82 to 216 atoms): 386 to 766 s each on 16 vCPUs (AMD EPYC).", "r²SCAN relaxation in our DFT code, 2 runs (82 to 216 atoms): 468 to 1,203 s each on 16 vCPUs (AMD EPYC, Intel Xeon).", "r²SCAN single point in our DFT code (216 atoms): 1,558 s on 16 vCPUs (Intel Xeon).", "r²SCAN single point in our DFT code (82 atoms): 138 s on 16 vCPUs (Intel Xeon).", "r²SCAN single points of the bulk references in our DFT code (2 atoms): 4 s on 16 vCPUs (AMD EPYC).", "relaxation of the strained bulk contact with the learned potential PET-MAD, 2 runs (2 atoms): 9 s each on 4 vCPUs (Intel Xeon).", "relaxations of a shaken bulk supercell with the learned potential PET-MAD, 2 runs (24 to 56 atoms): 44 to 57 s each on 16 vCPUs (AMD EPYC).", "r²SCAN relaxation of a bulk supercell of the contact in our DFT code, 2 runs (24 to 56 atoms): 58 to 148 s each on 16 vCPUs (AMD EPYC).", "r²SCAN single point of a bulk supercell of the contact in our DFT code, 4 runs (24 to 56 atoms): 14 to 309 s each on 16 vCPUs (Intel Xeon)."]}